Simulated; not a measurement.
{"formula": "VMoO5", "space_group": "P4/n", "property": "magnetic ground state among collinear orders", "method": {"name": "r²SCAN+U+rVV10 (U = 1 eV on V and 2.7 eV on Mo)", "program": "dft", "known_error": "On oxides and halides with a U in our tests, it told rightly whether a magnet has a net moment or is an antiferromagnet in 158 of 184, missed measured ordered moments by 0.3 μB on average, and gave an order to 10 of 11 that really have none. Its competing phases and elements may have used one too. Put on one zero, their energies agreed within 0.13 meV per atom in nine of ten, but about one magnetic run in fifty ended in another state."}, "notes": ["The moments are spins alone, and a site's is that within a sphere whose radius is about 0.4 of its atom's shortest bond.", "A label such as O1 counts that element's sites, in the structure's order.", "A real form can lie above another if it is made at high pressure or temperature. DFT can also misrank two forms, as r²SCAN puts rutile above anatase, and hcp Co above bcc.", "A U can give moments to a compound with one d electron that really has none, as it does the metal SrVO₃, and VO₂, whose ions really pair."], "caution": "Some of these results are doubtful; see the notes after them.", "structure": {"origin_choice": 2, "cell": {"a": 6.552, "c": 4.127}, "sites": [["V", "2c", 0.25, 0.25, 0.3434], ["Mo", "2a", 0.25, 0.75, 0], ["O", "2c", 0.25, 0.25, 0.7325], ["O", "8g", 0.0367, 0.6911, 0.7563]], "relaxed_in": "r²SCAN+U+rVV10 (U = 1 eV on V and 2.7 eV on Mo)", "starting_structure": "a measured one from the Crystallography Open Database"}, "values": {"magnetic_order": "antiferromagnetic", "kind_of_order_is_decided_in_this_method": true, "net_moment_μB_per_formula_unit": 0.0, "site_moments_μB": {"V": [0.67, -0.67], "O1": [0.11, -0.11]}, "list_of_orders": [{"order": "the ground state's order (spins opposed in none of the V–V pairs at 4.13 Å, all at 4.81 Å and none at 6.55 Å)", "energy_meV_per_magnetic_atom": -8.1}, {"order": "spins opposed in all of the V–V pairs at 4.13 Å, none at 4.81 Å and none at 6.55 Å", "energy_meV_per_magnetic_atom": -8.1}, {"order": "spins opposed in none of the V–V pairs at 4.13 Å, half at 4.81 Å and half at 6.55 Å", "energy_meV_per_magnetic_atom": -3.5}, {"order": "spins opposed in all of the V–V pairs at 4.13 Å, half at 4.81 Å and half at 6.55 Å", "energy_meV_per_magnetic_atom": -3.3}, {"order": "parallel spins", "energy_meV_per_magnetic_atom": 0}]}, "ground_state": {"method": "r²SCAN+U+rVV10", "program": "dft", "energy_above_hull_meV_per_atom": 21}, "notes_on_the_results": {"notes": ["By their coarse meshes of k-points, the list's energies can be several meV off.", "The crystal lies 21 meV per atom above another structure of this formula, one from our own calculations in space group P4/n too but with its atoms arranged differently.", "Spins are parallel out to 4.13 Å, and opposed in all of the V–V pairs at 4.81 Å and in all at 5.43 Å. The spins form alternating (100) layers, 3.3 Å apart.", "This is the lowest state found from nine collinear starts. The list's distances and energies, per V, are from rougher runs with fewer k-points, on the structure relaxed from parallel spins. With the full k-points, and relaxed only where that promised a gain, this state lies 8.1 meV per V below parallel spins. Relaxing this order promised next to no gain, so its structure is the one to which the parallel start relaxed. The list leaves out further states, from −2.8 up.", "The electrons with a U may settle in several states, and this is the lowest that a search found in this cell."]}}